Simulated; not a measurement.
{"subject": "A step of wet etching: the Si–N bond of SiF₃–NHSiH₃, attacked in water by HF with acetic acid, with 3 further water molecules", "context": "The cluster is a free molecule that stands for one site of silicon nitride, with no lattice to hold it. The etchant is met in HF diluted with acetic acid. Clusters and etchants are crossed systematically, so this needn't be a workable etch, and one step's rate isn't a film's etch rate.", "cluster_smiles": "F[Si:1](F)(F)[NH:2][SiH3]", "etchant_smiles": "[FH:3].CC(O)=O", "numbered_atoms": "1 is the centre, 2 leaves it, and 3 or an atom like it attacks. Protons on N, O, S and halogens are free to move, so the names are of the starting forms.", "total_charge": 0, "method": {"search": "A learned potential (OrbMol-v2), with a correction for the solvent that we fitted to DFT, searched at random for the complexes, intermediates and saddles, with protons passing directly or by way of the other molecules. It kept only paths on which the named etchant breaks the named bond, though a water may bind the centre too, and which leave the cluster's other bonds whole. So an attack by another of the molecules, on another bond or on a capping group may be faster. Most of that search ran on a quicker network that we taught to copy the potential, which then refined the lowest. All structures are closed shells, so no path by way of radicals, or of the solid's own electrons and holes, was searched.", "structures_and_vibrations": "B3LYP-D4 in PySCF, in a C-PCM continuum of water with SMD's radii (but at least 2 Å for metals), then converged the lowest candidates, followed each saddle downhill to both its ends by relaxations in short steps, and gave the vibrations, by differences of its forces. Its basis is def2-SVP on H to F, and def2-TZVP on heavier atoms without the main groups' f functions, with diffuse functions on N, chalcogens and halogens. Every structure, vibration and energy here is from DFT or beyond. ", "energies": "Final energies are single points by PySCF, in the def2-TZVPD basis with density fitting, in SMD's continuum of water at 25 °C, with SMD18's radii for Br and I and at least 2 Å for each metal. Elements past Kr have def2's scalar-relativistic core potentials, and there is no other relativity, no spin–orbit coupling and no counterpoise correction. The second continuum is C-PCM, with 1.2 times the van der Waals radii (1.32 Å for H, and at least 2.4 Å for metals) and no surface tensions. The values in a vacuum are on the same structures. There most ions with two or more negative charges don't bind their last electrons, which only the basis holds in. CCSD(T) is a composite estimate of its basis limit in a vacuum, with ωB97M-V's solvation energy added: Hartree–Fock in quadruple zeta, MP2's correlation extrapolated from triple and quadruple zeta (both by PySCF), and Psi4's DLPNO-CCSD(T) less its local MP2 in triple zeta, with its normal cut-offs, but for a tight one on pairs and looser ones on triples. The bases are jun-cc-pV(n+d)Z for H, B to F and Al to Cl, cc-pwCVnZ for the d block, and aug-cc-pwCVnZ less its highest diffuse shell for the heavier p block, with core potentials from Cu on. The d block's outer cores and the heavier p block's d shells are correlated, and other cores are frozen. On 14 small reactions of ours, the local approximation was 0.014 eV (0.6% of their mean size) from canonical CCSD(T) on average, and at most 0.04 eV (3%), and bound every complex a little too weakly. ωB97M-V was repeated in def2-QZVPPD, as a check of the basis. Psi4 repeated ωB97M-V as a second code, with PCMSolver's IEF-PCM on the same spheres, in the median of five tilings. It began from PySCF's orbitals in a small basis, and took from PySCF SMD's surface tensions and any core potentials' integrals.", "charges_and_bond_orders": "Charges, Wiberg's bond orders (both in intrinsic atomic orbitals) and frontier levels are ωB97M-V's in SMD. Atoms are numbered by their lines in that point's own structure, and angles are in degrees.", "free_energies": "A free energy adds to each method's energy the zero-point and thermal terms of a rigid rotor and harmonic oscillator, with Grimme's free-rotor entropy for soft modes, at 1 mol/L. Each state is the lowest arrangement that was found for it, with no symmetry number or entropy of conformers, so values are for one bond. Changes of conformer and of hydrogen bonds, the moves of protons away from an intermediate's centre or within the reactants' and products' complexes, and a metal's uptake of water are all taken to be fast.", "barriers_and_rates": "The barrier is the largest rise in free energy along the path, from the separate reactants, their complex, or any intermediate that is reached before that rise's top. B3LYP-D4, with estimated thermal terms, judges which minima off the path are so reached. But where such a minimum seemed deep enough to raise the barrier, and its way in lay within about 30 kJ/mol of that top, ωB97M-V at 25 °C settles it for all methods. Every method's barrier is along the path that is lowest by ωB97M-V, which needn't be its own lowest. Rates are Eyring's, with no tunnelling or recrossing. The continuum is that of pure water at 25 °C at every temperature, which is a rough stand-in for a hot or concentrated bath, and its own entropy is counted in the energy. Bringing molecules together costs a gas's entropy here, so a barrier from the separate reactants probably grows too fast with temperature, by roughly 15 kJ/mol in 100 K, and these rates give no reliable activation energy."}, "known_errors": "These calculations missed their check against measurements, in every method. On 31 measured rates of molecules in water, ωB97M-V's barriers are 13 kJ/mol (17%) off on average, which is over a hundredfold in rate. It orders 49 of 53 clearly different pairs of molecules' rates rightly, but its differences are about as far off as the measured ones are large. Against 19 etch rates of Si, Ge and their compounds, each taken as one site's barrier, it's 27 kJ/mol (30%) off, and orders only 16 of 21 clear pairs rightly, so it doesn't predict selectivities. Its 22 activation energies are 30 kJ/mol (51%) too low on average. No molecule tested an oxidation, fluoride's attack on Si, or any bond of Si or Ge but Si–O, and nothing tested HfO₂, ZrO₂, a low-k film or any III–V compound but AlN. For Si–N bonds, ωB97M-V's barriers are 38 kJ/mol (40%) too low on average against six etch rates of silicon nitride, and they wrongly make it faster than silica in dilute HF. In our own tests, three new searches in place of the one, with an earlier and less thorough way of following them up, moved 102 barriers by 4 kJ/mol (6%) on average, 13 of them by over 10, and by at most 26. Converging and vibrating the structures again in a triple-zeta basis on every atom moved 21 smaller cases' barriers by 1.2 kJ/mol (1.4%) on average, and by at most 4. The forces leave out the grid's response. Adding it, on a finer grid, moved 34 structures' free energies by 0.3 kJ/mol on average (0.4% of a typical barrier), and by at most 3.", "separate_reactants": {"about": "The zero of every level is the cluster alone at 1 mol/L, and the etchant together with its waters at 1 mol/L, each in the continuum. That leaves out the coming together of C₂H₄O₂ and HF from a dilute bath, whose free energy is +5 kJ/mol by ωB97M-V at 1 mol/L, from three waters round each.", "cluster": {"centre": "Si2", "centre's_charge": 2.09, "centre's_neighbours": [{"atoms": "Si2–N5", "group": "NH(Si), which leaves", "length_ang": 1.665, "bond_order": 0.86, "charge": -1.22, "hydrogen_bonds_accepted": 0}, {"atoms": "Si2–F1", "group": "F", "length_ang": 1.595, "bond_order": 0.65, "charge": -0.57, "hydrogen_bonds_accepted": 0, "angle_from_the_leaving_atom": 115}, {"atoms": "Si2–F3", "group": "F", "length_ang": 1.59, "bond_order": 0.65, "charge": -0.57, "hydrogen_bonds_accepted": 0, "angle_from_the_leaving_atom": 111}, {"atoms": "Si2–F4", "group": "F", "length_ang": 1.592, "bond_order": 0.65, "charge": -0.57, "hydrogen_bonds_accepted": 0, "angle_from_the_leaving_atom": 113}], "highest_filled_eV": -10.574, "lowest_empty_eV": 0.729, "imaginary_modes_counted_as_real_per_cm": ["52i"]}, "etchant_with_its_waters": {"molecules": "C₂H₄O₂ + HF + 3 H₂O", "highest_filled_eV": -10.749}}, "mechanism": "associative: the centre takes a new group, and the bond breaks afterwards", "lowest_path_found": [{"point": "the reactants' complex", "molecules": "Si₂H₄NF₃ + C₂H₄O₂ + HF + 3 H₂O", "free_energy_at_25_C_kJ_per_mol": {"ωB97M-V": 21.5, "PBE0-D3(BJ)": 21.5, "r²SCAN-D4": 17.7, "LC-ωPBE-D3(BJ)": 22.2, "ωB97M-V in C-PCM": 30.4}, "energy_without_thermal_terms_by_ωB97M-V_kJ_per_mol": -34.2, "centre": "Si2", "centre's_charge": 2.07, "centre's_neighbours": [{"atoms": "Si2–N5", "group": "NH(Si), which leaves", "length_ang": 1.662, "bond_order": 0.87, "charge": -1.22, "hydrogen_bonds_accepted": 0}, {"atoms": "Si2–F1", "group": "F", "length_ang": 1.592, "bond_order": 0.65, "charge": -0.57, "hydrogen_bonds_accepted": 0, "angle_from_the_leaving_atom": 112}, {"atoms": "Si2–F3", "group": "F", "length_ang": 1.591, "bond_order": 0.66, "charge": -0.56, "hydrogen_bonds_accepted": 0, "angle_from_the_leaving_atom": 112}, {"atoms": "Si2–F4", "group": "F", "length_ang": 1.598, "bond_order": 0.65, "charge": -0.57, "hydrogen_bonds_accepted": 0, "angle_from_the_leaving_atom": 115}]}, {"point": "saddle 1", "what": "Between the two ends of its descents, Si2–F7 forms and H19 moves from F7 to O14.", "unstable_mode_per_cm": "85i", "that_mode_mostly_changes": ["Si2–F7", "F7–H19", "O14–H19"], "free_energy_at_25_C_kJ_per_mol": {"ωB97M-V": 30.8, "PBE0-D3(BJ)": 34.3, "r²SCAN-D4": 25.4, "LC-ωPBE-D3(BJ)": 33.0, "ωB97M-V in C-PCM": 47.1}, "energy_without_thermal_terms_by_ωB97M-V_kJ_per_mol": -30.1, "centre": "Si2", "centre's_charge": 2.05, "centre's_neighbours": [{"atoms": "Si2–N5", "group": "NH(Si), which leaves", "length_ang": 1.669, "bond_order": 0.85, "charge": -1.2, "hydrogen_bonds_accepted": 0}, {"atoms": "Si2–F1", "group": "F", "length_ang": 1.595, "bond_order": 0.65, "charge": -0.57, "hydrogen_bonds_accepted": 0, "angle_from_the_leaving_atom": 119}, {"atoms": "Si2–F3", "group": "F", "length_ang": 1.593, "bond_order": 0.65, "charge": -0.57, "hydrogen_bonds_accepted": 0, "angle_from_the_leaving_atom": 118}, {"atoms": "Si2–F4", "group": "F", "length_ang": 1.61, "bond_order": 0.62, "charge": -0.59, "hydrogen_bonds_accepted": 0, "angle_from_the_leaving_atom": 105}, {"atoms": "Si2–F7", "group": "F", "length_ang": 2.632, "bond_order": 0.09, "charge": -0.6, "hydrogen_bonds_accepted": 2, "angle_from_the_leaving_atom": 79}], "other_changing_bonds": [{"atoms": "F7–H19", "length_ang": 1.174, "bond_order": 0.38}, {"atoms": "O14–H19", "length_ang": 1.178, "bond_order": 0.45}]}, {"point": "intermediate 1", "what": "an adduct", "molecules": "Si₂H₄NF₄⁻ + C₂H₄O₂ + H₃O⁺ + 2 H₂O", "free_energy_at_25_C_kJ_per_mol": {"ωB97M-V": -2.2, "PBE0-D3(BJ)": 3.4, "r²SCAN-D4": -5.2, "LC-ωPBE-D3(BJ)": 1.3, "ωB97M-V in C-PCM": 16.1}, "energy_without_thermal_terms_by_ωB97M-V_kJ_per_mol": -71.9, "centre": "Si2", "centre's_charge": 1.99, "centre's_neighbours": [{"atoms": "Si2–N5", "group": "NH(Si), which leaves", "length_ang": 1.711, "bond_order": 0.79, "charge": -1.2, "hydrogen_bonds_accepted": 0}, {"atoms": "Si2–F1", "group": "F", "length_ang": 1.737, "bond_order": 0.46, "charge": -0.61, "hydrogen_bonds_accepted": 1, "angle_from_the_leaving_atom": 90}, {"atoms": "Si2–F3", "group": "F", "length_ang": 1.638, "bond_order": 0.59, "charge": -0.6, "hydrogen_bonds_accepted": 0, "angle_from_the_leaving_atom": 124}, {"atoms": "Si2–F4", "group": "F", "length_ang": 1.657, "bond_order": 0.56, "charge": -0.58, "hydrogen_bonds_accepted": 1, "angle_from_the_leaving_atom": 123}, {"atoms": "Si2–F7", "group": "F", "length_ang": 1.688, "bond_order": 0.53, "charge": -0.65, "hydrogen_bonds_accepted": 0, "angle_from_the_leaving_atom": 94}], "imaginary_modes_counted_as_real_per_cm": ["38i"]}, {"point": "saddle 2", "what": "Between the two ends of its descents, H26 moves from O13 to O14 and H28 moves from O14 to N5.", "unstable_mode_per_cm": "916i", "that_mode_mostly_changes": ["N5–H28", "O14–H28"], "free_energy_at_25_C_kJ_per_mol": {"ωB97M-V": 8.1, "PBE0-D3(BJ)": 6.8, "r²SCAN-D4": -1.9, "LC-ωPBE-D3(BJ)": 6.8, "ωB97M-V in C-PCM": 21.1}, "energy_without_thermal_terms_by_ωB97M-V_kJ_per_mol": -51.9, "centre": "Si2", "centre's_charge": 2.03, "centre's_neighbours": [{"atoms": "Si2–N5", "group": "NH(Si), which leaves", "length_ang": 1.773, "bond_order": 0.65, "charge": -1.1, "hydrogen_bonds_accepted": 1}, {"atoms": "Si2–F1", "group": "F", "length_ang": 1.625, "bond_order": 0.62, "charge": -0.59, "hydrogen_bonds_accepted": 0, "angle_from_the_leaving_atom": 121}, {"atoms": "Si2–F3", "group": "F", "length_ang": 1.626, "bond_order": 0.62, "charge": -0.59, "hydrogen_bonds_accepted": 0, "angle_from_the_leaving_atom": 121}, {"atoms": "Si2–F4", "group": "F", "length_ang": 1.681, "bond_order": 0.52, "charge": -0.62, "hydrogen_bonds_accepted": 0, "angle_from_the_leaving_atom": 91}, {"atoms": "Si2–F7", "group": "F", "length_ang": 1.732, "bond_order": 0.47, "charge": -0.59, "hydrogen_bonds_accepted": 2, "angle_from_the_leaving_atom": 90}], "other_changing_bonds": [{"atoms": "N5–H28", "length_ang": 1.336, "bond_order": 0.39}, {"atoms": "O13–H26", "length_ang": 1.537, "bond_order": 0.19}, {"atoms": "O14–H26", "length_ang": 1.031, "bond_order": 0.65}, {"atoms": "O14–H28", "length_ang": 1.191, "bond_order": 0.45}]}, {"point": "intermediate 2", "what": "an adduct", "molecules": "Si₂H₅NF₄ + C₂H₄O₂ + 3 H₂O", "free_energy_at_25_C_kJ_per_mol": {"ωB97M-V": -24.7, "PBE0-D3(BJ)": -19.1, "r²SCAN-D4": -26.0, "LC-ωPBE-D3(BJ)": -23.7, "ωB97M-V in C-PCM": -16.9}, "energy_without_thermal_terms_by_ωB97M-V_kJ_per_mol": -91.0, "centre": "Si2", "centre's_charge": 2.06, "centre's_neighbours": [{"atoms": "Si2–N5", "group": "NH₂(Si), which leaves", "length_ang": 1.93, "bond_order": 0.47, "charge": -0.96, "hydrogen_bonds_accepted": 0}, {"atoms": "Si2–F1", "group": "F", "length_ang": 1.62, "bond_order": 0.61, "charge": -0.59, "hydrogen_bonds_accepted": 0, "angle_from_the_leaving_atom": 88}, {"atoms": "Si2–F3", "group": "F", "length_ang": 1.623, "bond_order": 0.6, "charge": -0.59, "hydrogen_bonds_accepted": 0, "angle_from_the_leaving_atom": 88}, {"atoms": "Si2–F4", "group": "F", "length_ang": 1.654, "bond_order": 0.58, "charge": -0.61, "hydrogen_bonds_accepted": 0, "angle_from_the_leaving_atom": 179}, {"atoms": "Si2–F7", "group": "F", "length_ang": 1.626, "bond_order": 0.59, "charge": -0.58, "hydrogen_bonds_accepted": 0, "angle_from_the_leaving_atom": 87}], "imaginary_modes_counted_as_real_per_cm": ["14i"]}, {"point": "saddle 3", "what": "Between the two ends of its descents, Si2–O12 forms.", "unstable_mode_per_cm": "37i", "that_mode_mostly_changes": ["Si2–O12"], "free_energy_at_25_C_kJ_per_mol": {"ωB97M-V": -16.4, "PBE0-D3(BJ)": -8.2, "r²SCAN-D4": -15.9, "LC-ωPBE-D3(BJ)": -14.1, "ωB97M-V in C-PCM": -10.9}, "energy_without_thermal_terms_by_ωB97M-V_kJ_per_mol": -82.1, "centre": "Si2", "centre's_charge": 2.06, "centre's_neighbours": [{"atoms": "Si2–N5", "group": "NH₂(Si), which leaves", "length_ang": 1.919, "bond_order": 0.48, "charge": -0.95, "hydrogen_bonds_accepted": 0}, {"atoms": "Si2–F1", "group": "F", "length_ang": 1.618, "bond_order": 0.61, "charge": -0.59, "hydrogen_bonds_accepted": 0, "angle_from_the_leaving_atom": 90}, {"atoms": "Si2–F3", "group": "F", "length_ang": 1.625, "bond_order": 0.6, "charge": -0.58, "hydrogen_bonds_accepted": 0, "angle_from_the_leaving_atom": 88}, {"atoms": "Si2–F4", "group": "F", "length_ang": 1.621, "bond_order": 0.61, "charge": -0.59, "hydrogen_bonds_accepted": 0, "angle_from_the_leaving_atom": 88}, {"atoms": "Si2–F7", "group": "F", "length_ang": 1.671, "bond_order": 0.56, "charge": -0.59, "hydrogen_bonds_accepted": 1, "angle_from_the_leaving_atom": 177}, {"atoms": "Si2–O12", "group": "OH₂", "length_ang": 3.35, "bond_order": 0, "charge": -0.75, "hydrogen_bonds_accepted": 1, "angle_from_the_leaving_atom": 83}]}, {"point": "intermediate 3", "what": "an adduct", "molecules": "Si₂H₇NOF₄ + C₂H₄O₂ + 2 H₂O", "free_energy_at_25_C_kJ_per_mol": {"ωB97M-V": -57.7, "PBE0-D3(BJ)": -45.5, "r²SCAN-D4": -55.0, "LC-ωPBE-D3(BJ)": -57.2, "ωB97M-V in C-PCM": -46.6}, "energy_without_thermal_terms_by_ωB97M-V_kJ_per_mol": -136.6, "centre": "Si2", "centre's_charge": 1.98, "centre's_neighbours": [{"atoms": "Si2–N5", "group": "NH₂(Si), which leaves", "length_ang": 1.961, "bond_order": 0.43, "charge": -0.94, "hydrogen_bonds_accepted": 0}, {"atoms": "Si2–F1", "group": "F", "length_ang": 1.683, "bond_order": 0.52, "charge": -0.64, "hydrogen_bonds_accepted": 0, "angle_from_the_leaving_atom": 87}, {"atoms": "Si2–F3", "group": "F", "length_ang": 1.676, "bond_order": 0.54, "charge": -0.64, "hydrogen_bonds_accepted": 0, "angle_from_the_leaving_atom": 179}, {"atoms": "Si2–F4", "group": "F", "length_ang": 1.686, "bond_order": 0.5, "charge": -0.63, "hydrogen_bonds_accepted": 0, "angle_from_the_leaving_atom": 88}, {"atoms": "Si2–F7", "group": "F", "length_ang": 1.68, "bond_order": 0.53, "charge": -0.64, "hydrogen_bonds_accepted": 0, "angle_from_the_leaving_atom": 88}, {"atoms": "Si2–O12", "group": "OH₂", "length_ang": 1.856, "bond_order": 0.42, "charge": -0.71, "hydrogen_bonds_accepted": 0, "angle_from_the_leaving_atom": 89}]}, {"point": "saddle 4", "what": "Between the two ends of its descents, Si2–N5 breaks and H24 moves from O12 to O13.", "unstable_mode_per_cm": "53i", "that_mode_mostly_changes": ["Si2–N5"], "free_energy_at_25_C_kJ_per_mol": {"ωB97M-V": -14.9, "PBE0-D3(BJ)": -6.0, "r²SCAN-D4": -18.1, "LC-ωPBE-D3(BJ)": -12.2, "ωB97M-V in C-PCM": 0.1}, "energy_without_thermal_terms_by_ωB97M-V_kJ_per_mol": -78.5, "centre": "Si2", "centre's_charge": 2.04, "centre's_neighbours": [{"atoms": "Si2–N5", "group": "NH₂(Si), which leaves", "length_ang": 3.205, "bond_order": 0.04, "charge": -1.02, "hydrogen_bonds_accepted": 0}, {"atoms": "Si2–F1", "group": "F", "length_ang": 1.638, "bond_order": 0.59, "charge": -0.59, "hydrogen_bonds_accepted": 0, "angle_from_the_leaving_atom": 71}, {"atoms": "Si2–F3", "group": "F", "length_ang": 1.71, "bond_order": 0.49, "charge": -0.6, "hydrogen_bonds_accepted": 1, "angle_from_the_leaving_atom": 87}, {"atoms": "Si2–F4", "group": "F", "length_ang": 1.628, "bond_order": 0.6, "charge": -0.6, "hydrogen_bonds_accepted": 0, "angle_from_the_leaving_atom": 178}, {"atoms": "Si2–F7", "group": "F", "length_ang": 1.677, "bond_order": 0.54, "charge": -0.64, "hydrogen_bonds_accepted": 0, "angle_from_the_leaving_atom": 86}, {"atoms": "Si2–O12", "group": "OH", "length_ang": 1.686, "bond_order": 0.65, "charge": -0.85, "hydrogen_bonds_accepted": 1, "angle_from_the_leaving_atom": 71}], "other_changing_bonds": [{"atoms": "O12–H24", "length_ang": 1.522, "bond_order": 0.18}, {"atoms": "O13–H24", "length_ang": 1.029, "bond_order": 0.64}], "other_imaginary_modes_counted_as_real_per_cm": ["60i"]}, {"point": "the products' complex", "molecules": "SiHOF₄⁻ + C₂H₄O₂ + SiH₆N⁺ + 2 H₂O", "free_energy_at_25_C_kJ_per_mol": {"ωB97M-V": -63.9, "PBE0-D3(BJ)": -55.6, "r²SCAN-D4": -65.8, "LC-ωPBE-D3(BJ)": -61.2, "ωB97M-V in C-PCM": -59.3}, "energy_without_thermal_terms_by_ωB97M-V_kJ_per_mol": -133.1, "centre": "Si2", "centre's_charge": 2.04, "centre's_neighbours": [{"atoms": "Si2–N5", "group": "NH₃(Si), which leaves", "length_ang": 3.777, "bond_order": 0, "charge": -0.79, "hydrogen_bonds_accepted": 0}, {"atoms": "Si2–F1", "group": "F", "length_ang": 1.642, "bond_order": 0.58, "charge": -0.59, "hydrogen_bonds_accepted": 0}, {"atoms": "Si2–F3", "group": "F", "length_ang": 1.633, "bond_order": 0.6, "charge": -0.6, "hydrogen_bonds_accepted": 0}, {"atoms": "Si2–F4", "group": "F", "length_ang": 1.717, "bond_order": 0.49, "charge": -0.63, "hydrogen_bonds_accepted": 1}, {"atoms": "Si2–F7", "group": "F", "length_ang": 1.678, "bond_order": 0.53, "charge": -0.64, "hydrogen_bonds_accepted": 0}, {"atoms": "Si2–O12", "group": "OH", "length_ang": 1.657, "bond_order": 0.7, "charge": -0.88, "hydrogen_bonds_accepted": 1}]}], "barrier": {"at_25_C_kJ_per_mol": {"ωB97M-V": 42.8, "PBE0-D3(BJ)": 39.5, "r²SCAN-D4": 36.9, "LC-ωPBE-D3(BJ)": 45.0, "ωB97M-V in C-PCM": 47.1}, "range_over_the_methods_kJ_per_mol": 10.2, "that_range_as_percent_of_ωB97M-V's_barrier": 24, "by_ωB97M-V_it_runs": "from intermediate 3 to saddle 4", "its_parts_by_ωB97M-V_kJ_per_mol": {"energy_in_a_vacuum": 24.9, "the_continuum": 33.1, "zero_point_energy": -9.8, "thermal_enthalpy": 2.2, "minus_T_times_entropy": -7.6}, "the_same_rise_by_the_structures'_B3LYP-D4_kJ_per_mol": 43.6, "the_same_rise_in_repeats_kJ_per_mol": {"ωB97M-V/def2-QZVPPD": 40.9, "ωB97M-V by Psi4": 43.1}}, "rates": [{"celsius": 25, "barrier_by_ωB97M-V_kJ_per_mol": 42.8, "log10_of_the_rate_per_second_with_1_mol_per_L_of_etchant_with_its_parts_together": {"ωB97M-V": 5.3, "PBE0-D3(BJ)": 5.9, "r²SCAN-D4": 6.3, "LC-ωPBE-D3(BJ)": 4.9, "ωB97M-V in C-PCM": 4.5}}, {"celsius": 80, "barrier_by_ωB97M-V_kJ_per_mol": 42.2, "log10_of_the_rate_per_second_with_1_mol_per_L_of_etchant_with_its_parts_together": {"ωB97M-V": 6.6, "PBE0-D3(BJ)": 6.2, "r²SCAN-D4": 7.5, "LC-ωPBE-D3(BJ)": 6.3, "ωB97M-V in C-PCM": 4.3}}], "other_minima": [{"point": "intermediate 4", "what": "an adduct", "molecules": "Si₂H₆NOF₄⁻ + C₂H₄O₂ + H₃O⁺ + H₂O", "free_energy_at_25_C_kJ_per_mol": {"ωB97M-V": -35.0, "PBE0-D3(BJ)": -27.5, "r²SCAN-D4": -40.9, "LC-ωPBE-D3(BJ)": -36.2, "ωB97M-V in C-PCM": -17.7}, "energy_without_thermal_terms_by_ωB97M-V_kJ_per_mol": -120.2, "centre": "Si2", "centre's_charge": 1.96, "centre's_neighbours": [{"atoms": "Si2–N5", "group": "NH₂(Si), which leaves", "length_ang": 1.979, "bond_order": 0.42, "charge": -0.94, "hydrogen_bonds_accepted": 0}, {"atoms": "Si2–F1", "group": "F", "length_ang": 1.688, "bond_order": 0.52, "charge": -0.64, "hydrogen_bonds_accepted": 0, "angle_from_the_leaving_atom": 87}, {"atoms": "Si2–F3", "group": "F", "length_ang": 1.715, "bond_order": 0.47, "charge": -0.6, "hydrogen_bonds_accepted": 1, "angle_from_the_leaving_atom": 87}, {"atoms": "Si2–F4", "group": "F", "length_ang": 1.681, "bond_order": 0.54, "charge": -0.64, "hydrogen_bonds_accepted": 0, "angle_from_the_leaving_atom": 178}, {"atoms": "Si2–F7", "group": "F", "length_ang": 1.691, "bond_order": 0.52, "charge": -0.64, "hydrogen_bonds_accepted": 0, "angle_from_the_leaving_atom": 88}, {"atoms": "Si2–O12", "group": "OH", "length_ang": 1.792, "bond_order": 0.5, "charge": -0.82, "hydrogen_bonds_accepted": 2, "angle_from_the_leaving_atom": 89}]}], "net_reaction": {"about": "That bond's reaction with the neutral reagent, between separate molecules in the continuum with no explicit water, each at 1 mol/L but for water, which is pure. Against eight measured equilibria, ωB97M-V's net reactions are 28 kJ/mol (109%) too favourable for the four in which HF replaces a borate's OH, and 6 (47%) off on average for the rest. Against the NBS tables (Wagman et al., J. Phys. Chem. Ref. Data 11, Suppl. 2, 1982), ωB97M-V in SMD hydrates a lone HF 14 kJ/mol (43%) too weakly, and a water 4 kJ/mol (16%) too strongly, which by itself makes the side with HF too high.", "smiles": "F + F[Si](F)(F)N[SiH3] >> F[Si](F)(F)F + N[SiH3]", "free_energy_at_25_C_kJ_per_mol": {"ωB97M-V": -42.2, "PBE0-D3(BJ)": -39.2, "r²SCAN-D4": -49.1, "LC-ωPBE-D3(BJ)": -36.0, "CCSD(T)": -45.0, "ωB97M-V in C-PCM": -45.2}, "energy_without_thermal_terms_by_ωB97M-V_kJ_per_mol": -36.1}, "other_saddles_or_held_points": {"about": "These are the structures' own B3LYP-D4 energies, with no thermal terms, above the reactants' complex. None is on the paths above.", "list": [{"between": ["intermediate 4", "intermediate 3"], "is_a_saddle": true, "energy_kJ_per_mol": -66.5, "changing_bonds_ang": ["O–H 1.21", "O–H 1.20"]}, {"between": ["intermediate 2", "an adduct"], "is_a_saddle": true, "energy_kJ_per_mol": -29.8, "changing_bonds_ang": ["Si–O 2.82"]}, {"between": ["intermediate 4", "an adduct"], "is_a_saddle": true, "energy_kJ_per_mol": -13.3, "changing_bonds_ang": ["Si–F 2.57", "F–H 1.33", "O–H 1.07"]}, {"between": ["intermediate 3", "an adduct"], "is_a_saddle": true, "energy_kJ_per_mol": -12.6, "changing_bonds_ang": ["Si–F 2.33", "F–H 1.02", "O–H 1.40", "O–H 1.03", "O–H 1.50"]}, {"between": ["an adduct", "an adduct"], "is_a_saddle": true, "energy_kJ_per_mol": -12.0, "changing_bonds_ang": ["N–H 1.35", "O–H 1.18"]}, {"between": ["an adduct", "an adduct"], "is_a_saddle": true, "energy_kJ_per_mol": -10.0, "changing_bonds_ang": ["O–H 1.15", "O–H 1.26"]}, {"between": ["an adduct", "an adduct"], "is_a_saddle": true, "energy_kJ_per_mol": -8.3, "changing_bonds_ang": ["Si–O 2.83", "F–H 1.05", "O–H 1.33"]}, {"between": ["an adduct", "an adduct"], "is_a_saddle": true, "energy_kJ_per_mol": 4.7, "changing_bonds_ang": ["Si–O 3.06"]}, {"between": ["an adduct", "an adduct"], "is_a_saddle": true, "energy_kJ_per_mol": 5.9, "changing_bonds_ang": ["Si–F 2.84", "F–H 1.01", "O–H 1.41"]}, {"between": ["an adduct", "an adduct"], "is_a_saddle": true, "energy_kJ_per_mol": 13.4, "changing_bonds_ang": ["N–H 1.29", "O–H 1.23"]}, {"between": ["the reactants' complex", "an adduct"], "is_a_saddle": true, "energy_kJ_per_mol": 14.9, "changing_bonds_ang": ["Si–O 2.51"]}, {"between": ["the reactants' complex", "an adduct"], "is_a_saddle": true, "energy_kJ_per_mol": 20.0, "changing_bonds_ang": ["Si–O 2.25", "O–H 1.05", "O–H 1.49"]}]}, "starts_in_the_search": 8079, "series": ["Si–NHSiH₃, with NH₂ or F on the centre, in which what changes is the number of F groups on the centre", "Si–NHSiH₃, with OH or F on the centre, in which what changes is the number of F groups on the centre", "SiF–NHSiH₃, with F or NHSiH₃ on the centre, in which what changes is the number of NHSiH₃ groups on the centre", "SiF₃ bound to N, in which what changes is the group that leaves", "SiF₃ bound to SiH₃ through a bridge, in which what changes is the bridge", "SiF₃–NHSiH₃ with each etchant"], "structures_ang": {"the separate cluster": ["F -2.493 -0.786 0.443", "Si -0.960 -1.150 0.191", "F -0.866 -1.523 -1.352", "F -0.737 -2.488 1.025", "N 0.131 0.044 0.590", "Si 0.981 1.204 -0.412", "H 0.312 0.137 1.595", "H 0.671 2.580 0.040", "H 0.517 0.998 -1.800", "H 2.444 0.985 -0.320"], "the reactants' complex": ["F 2.826 0.048 -0.789", "Si 2.139 1.020 0.269", "F 1.313 2.121 -0.527", "F 3.369 1.829 0.891", "N 1.202 0.192 1.363", "Si 1.429 -1.362 2.133", "F -1.256 1.434 2.323", "C 1.052 -2.390 -2.175", "C 0.037 -1.462 -1.576", "O -0.627 -1.986 -0.566", "O -0.153 -0.317 -1.988", "O -2.418 -0.497 0.606", "O -2.173 1.397 -1.399", "O -1.573 3.049 0.595", "H 0.386 0.711 1.721", "H 2.227 -2.214 1.223", "H 0.099 -1.951 2.396", "H 2.155 -1.229 3.421", "H -1.384 2.169 1.583", "H 1.758 -2.709 -1.393", "H 1.591 -1.897 -2.992", "H 0.544 -3.293 -2.548", "H -1.298 -1.348 -0.139", "H -2.026 0.018 1.339", "H -2.613 0.183 -0.075", "H -2.654 1.646 -2.203", "H -1.432 0.803 -1.678", "H -1.775 2.513 -0.225", "H -0.745 3.521 0.409"], "saddle 1": ["F -1.470 2.910 1.957", "Si -1.505 1.351 1.616", "F -0.763 0.590 2.803", "F -3.056 0.995 1.860", "N -1.190 0.855 0.055", "Si -2.303 0.389 -1.210", "F 1.021 2.050 1.371", "C -0.964 -3.342 0.272", "C 0.115 -2.305 0.209", "O 0.321 -1.820 -1.000", "O 0.729 -1.925 1.208", "O 1.359 2.696 -1.245", "O 2.137 0.099 -1.444", "O 2.370 0.133 1.203", "H -0.208 0.846 -0.221", "H -1.558 0.455 -2.486", "H -3.446 1.333 -1.235", "H -2.837 -0.979 -1.012", "H 1.701 1.093 1.330", "H -0.991 -3.943 -0.647", "H -0.829 -3.978 1.155", "H -1.928 -2.814 0.361", "H 1.013 -1.095 -1.054", "H 2.080 3.326 -1.394", "H 1.260 2.641 -0.268", "H 1.859 1.050 -1.524", "H 2.749 -0.079 -2.174", "H 2.577 0.127 0.231", "H 1.757 -0.659 1.284"], "intermediate 1": ["F -0.377 -2.104 -0.805", "Si 0.730 -0.855 -1.286", "F 0.830 -0.400 0.284", "F -0.535 -0.131 -2.074", "N 1.737 -2.036 -2.005", "Si 1.525 -3.756 -2.045", "F 1.731 0.425 -1.741", "C 1.862 2.646 2.470", "C 0.543 2.316 1.844", "O -0.329 1.668 2.429", "O 0.412 2.764 0.612", "O -2.307 -1.698 1.025", "O -1.730 2.019 -0.862", "O -2.481 0.817 1.307", "H 2.579 -1.683 -2.457", "H 0.299 -4.174 -2.771", "H 1.480 -4.366 -0.692", "H 2.700 -4.313 -2.765", "H -0.436 2.493 0.160", "H 2.146 3.684 2.246", "H 1.827 2.476 3.553", "H 2.625 1.987 2.023", "H -1.642 1.134 1.799", "H -3.133 -2.087 0.697", "H -1.629 -1.893 0.338", "H -1.394 1.361 -1.504", "H -2.232 2.679 -1.366", "H -2.377 1.241 0.398", "H -2.421 -0.213 1.186"], "saddle 2": ["F 1.764 1.789 -2.362", "Si 1.780 1.471 -0.769", "F 1.943 2.721 0.258", "F 3.445 1.243 -0.795", "N 1.539 -0.174 -0.155", "Si 2.669 -1.480 -0.612", "F 0.069 1.740 -0.735", "C -3.201 -1.750 -1.611", "C -2.053 -0.920 -1.128", "O -1.974 0.268 -1.711", "O -1.251 -1.281 -0.269", "O -1.542 2.489 1.431", "O -1.176 -0.065 2.351", "O 1.380 0.018 2.355", "H 0.562 -0.491 -0.274", "H 3.868 -1.410 0.248", "H 3.034 -1.385 -2.041", "H 1.940 -2.744 -0.360", "H -0.936 2.393 0.673", "H -3.182 -1.811 -2.709", "H -3.162 -2.753 -1.170", "H -4.143 -1.254 -1.326", "H -1.212 0.788 -1.354", "H -1.136 3.169 1.991", "H -1.379 0.872 2.101", "H 0.356 -0.044 2.465", "H -1.304 -0.562 1.519", "H 1.529 -0.089 1.178", "H 1.771 -0.748 2.810"], "intermediate 2": ["F 1.712 -1.234 -1.345", "Si 1.343 -1.685 0.167", "F 1.711 -3.200 0.617", "F 2.766 -1.093 0.767", "N -0.337 -2.356 -0.507", "Si -1.606 -2.861 0.687", "F 0.470 -0.734 1.155", "C 2.047 2.401 2.034", "C 1.149 2.315 0.835", "O -0.052 2.584 0.872", "O 1.759 1.909 -0.260", "O 0.374 1.670 -2.444", "O -1.532 -0.192 -1.911", "O -2.382 1.269 0.169", "H -0.135 -3.132 -1.151", "H -2.485 -3.831 0.001", "H -0.927 -3.478 1.842", "H -2.343 -1.643 1.069", "H -1.952 0.311 -1.161", "H 3.014 2.850 1.765", "H 1.564 2.971 2.836", "H 2.245 1.376 2.389", "H -0.340 0.991 -2.335", "H -0.087 2.487 -2.689", "H 1.138 1.842 -1.065", "H -2.237 -0.357 -2.556", "H -0.760 -1.613 -1.112", "H -2.574 0.701 0.930", "H -1.545 1.731 0.401"], "saddle 3": ["F -3.500 1.083 0.250", "Si -2.108 0.759 -0.507", "F -0.781 1.403 0.174", "F -2.245 -0.257 -1.762", "N -1.844 -0.772 0.619", "Si -1.415 -0.518 2.369", "F -2.247 2.077 -1.525", "C 2.223 -3.042 1.814", "C 1.468 -2.346 0.719", "O 0.319 -2.646 0.392", "O 2.130 -1.357 0.153", "O 0.872 -0.138 -1.749", "O 1.858 2.380 -1.763", "O -0.317 4.026 -2.046", "H -1.088 -1.368 0.225", "H -1.775 -1.760 3.081", "H 0.034 -0.262 2.422", "H -2.201 0.630 2.858", "H 2.473 2.567 -2.489", "H 2.257 -2.370 2.688", "H 3.260 -3.237 1.505", "H 1.720 -3.974 2.096", "H 1.591 -0.903 -0.588", "H 1.061 -0.545 -2.608", "H 1.114 3.021 -1.880", "H 1.236 0.786 -1.805", "H -2.685 -1.360 0.551", "H -1.045 3.410 -1.833", "H -0.363 4.711 -1.361"], "intermediate 3": ["F -3.182 -0.033 0.520", "Si -2.070 1.206 0.764", "F -2.640 1.494 2.314", "F -0.795 2.292 0.960", "N -1.401 0.838 -1.041", "Si -0.216 1.980 -1.776", "F -3.073 2.371 0.088", "C 3.925 0.260 0.416", "C 2.504 -0.211 0.367", "O 2.222 -0.946 -0.687", "O 1.672 0.083 1.228", "O -0.918 -0.085 1.436", "O -1.471 -2.688 1.204", "O -0.206 -1.833 -1.082", "H -2.234 0.797 -1.641", "H -0.780 3.341 -1.731", "H -0.043 1.554 -3.185", "H 1.066 1.872 -1.062", "H -1.031 -3.280 1.835", "H 4.148 0.712 1.390", "H 4.067 1.012 -0.377", "H 4.611 -0.574 0.207", "H 1.259 -1.256 -0.735", "H 0.075 -0.034 1.286", "H -1.195 -1.040 1.397", "H -2.400 -2.971 1.181", "H -1.015 -0.125 -1.084", "H -0.653 -2.309 -0.345", "H -0.229 -2.426 -1.849"], "saddle 4": ["F 0.072 0.615 -2.880", "Si 0.957 -0.725 -2.561", "F -0.457 -1.433 -1.911", "F 0.915 -1.664 -3.890", "N 0.959 1.192 0.007", "Si 0.329 2.736 -0.421", "F 2.348 0.095 -3.014", "C -3.542 0.417 1.361", "C -2.402 -0.321 0.732", "O -2.397 -0.273 -0.585", "O -1.535 -0.904 1.385", "O 1.788 -1.489 -1.309", "O 0.729 -2.079 0.934", "O 2.168 -0.934 2.736", "H 0.433 0.612 0.657", "H 1.108 3.268 -1.567", "H -1.098 2.578 -0.791", "H 0.387 3.770 0.656", "H -0.181 -1.637 0.998", "H -3.392 1.496 1.191", "H -3.584 0.216 2.437", "H -4.487 0.135 0.875", "H -1.616 -0.738 -0.985", "H 1.140 -1.852 0.019", "H 2.720 -1.237 -1.222", "H 1.319 -1.640 1.647", "H 1.957 1.096 0.190", "H 3.065 -1.301 2.807", "H 2.298 0.001 2.502"], "the products' complex": ["F -0.374 -1.960 1.205", "Si -0.509 -2.302 -0.396", "F -0.562 -3.877 -0.821", "F 1.206 -2.376 -0.461", "N 2.327 -0.579 1.409", "Si 1.610 -0.596 3.092", "F -2.181 -2.264 -0.262", "C -3.408 2.582 -0.336", "C -2.286 1.588 -0.419", "O -2.358 0.793 -1.471", "O -1.380 1.512 0.410", "O -0.552 -1.096 -1.532", "O 1.698 0.088 -2.519", "O 1.370 1.497 -0.120", "H 0.400 1.458 0.029", "H 2.561 0.181 3.911", "H 1.536 -2.004 3.518", "H 0.299 0.066 3.000", "H 2.519 -0.425 -2.590", "H -3.421 3.194 -1.251", "H -4.368 2.045 -0.288", "H -3.292 3.224 0.545", "H 3.355 -0.587 1.415", "H -1.627 0.093 -1.471", "H 0.305 -0.762 -1.891", "H 1.586 0.514 -3.384", "H 2.023 -1.383 0.827", "H 1.504 1.098 -1.007", "H 2.021 0.279 0.858"], "intermediate 4": ["F -1.514 0.221 -3.353", "Si -1.105 -0.598 -1.933", "F 0.332 0.328 -1.799", "F -0.310 -1.806 -2.789", "N -2.028 0.862 -0.967", "Si -1.188 2.454 -0.806", "F -2.574 -1.436 -1.934", "C 0.676 0.774 3.844", "C 0.701 -0.045 2.590", "O -0.434 -0.033 1.925", "O 1.702 -0.664 2.217", "O -0.682 -1.343 -0.361", "O 1.702 -2.079 0.053", "O 2.848 -0.682 -1.778", "H -2.924 1.000 -1.448", "H -0.034 2.296 0.095", "H -0.812 2.919 -2.153", "H -2.170 3.388 -0.207", "H 1.789 -1.544 0.915", "H 0.542 1.833 3.571", "H 1.609 0.650 4.405", "H -0.187 0.482 4.461", "H -0.430 -0.554 1.060", "H 0.717 -1.883 -0.208", "H -1.297 -2.058 -0.133", "H 2.263 -1.600 -0.658", "H -2.291 0.519 -0.035", "H 2.003 -0.231 -1.994", "H 3.094 -1.171 -2.579"]}, "run_times": ["search by a learned potential (OrbMol-v2) plus a model of solvation (29 atoms): 661 s on 32 vCPUs (AMD EPYC).", "convergence of saddles, with the descents to their ends, by B3LYP-D4 in C-PCM water, in PySCF, 18 runs (29 atoms): 293 to 910 s each on 16 vCPUs (AMD EPYC, Intel Xeon).", "relaxation of the lowest candidates by B3LYP-D4 in C-PCM water, in PySCF, 7 runs (29 atoms): 393 to 777 s each on 16 vCPUs (AMD EPYC, Intel Xeon).", "vibrations by B3LYP-D4 in C-PCM water, in PySCF, 10 runs (29 atoms): 564 to 924 s each on 32 vCPUs (AMD EPYC, Intel Xeon).", "search by a learned potential (OrbMol-v2) plus a model of solvation, 4 runs (2 to 10 atoms): 11 to 213 s each on 4 vCPUs (AMD EPYC, Intel Xeon).", "relaxation of the lowest candidates by B3LYP-D4 in C-PCM water, in PySCF, 5 runs (2 to 19 atoms): 12 to 205 s each on 4 vCPUs (AMD EPYC, Intel Xeon).", "vibrations by B3LYP-D4 in C-PCM water, in PySCF, 4 runs (2 to 10 atoms): 7 to 110 s each on 4 vCPUs (AMD EPYC).", "search by a learned potential (OrbMol-v2) plus a model of solvation (19 atoms): 799 s on 16 vCPUs (AMD EPYC).", "vibrations by B3LYP-D4 in C-PCM water, in PySCF (19 atoms): 214 s on 16 vCPUs (AMD EPYC).", "def2-TZVPD single points in PySCF, in four functionals in SMD water, and in ωB97M-V also in C-PCM and a vacuum, 10 runs (29 atoms): 656 to 861 s each on 8 vCPUs (AMD EPYC, Intel Xeon).", "ωB97M-V/def2-QZVPPD single point in SMD water, in PySCF, 10 runs (29 atoms): 305 to 453 s each on 16 vCPUs (AMD EPYC, Intel Xeon).", "def2-TZVPD single points in PySCF, in four functionals in SMD water, and in ωB97M-V also in C-PCM and a vacuum, 5 runs (2 to 19 atoms): 11 to 358 s each on 4 vCPUs (AMD EPYC, Intel Xeon).", "ωB97M-V/def2-QZVPPD single point in SMD water, in PySCF (10 atoms): 56 s on 4 vCPUs (AMD EPYC).", "ωB97M-V/def2-QZVPPD single point in SMD water, in PySCF (19 atoms): 136 s on 8 vCPUs (AMD EPYC)."]}